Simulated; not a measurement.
{"formula": "Rb2CaUTe4", "space_group": "P2/m", "property": "band gap", "method": {"name": "HSE06, without phonons or spin–orbit coupling", "program": "dft", "known_error": "We have no test on such magnets, and in our tests on four magnetic dioxides of actinides HSE06 missed the measured gap by 0.3 eV on average."}, "notes": ["Whether the gap is direct is judged in the zone of the magnetic cell, which is 4 times as large as the crystal's primitive cell and folds its bands.", "Spin–orbit coupling, which is left out, splits a partly filled f shell, and may change this gap markedly.", "The remaining notes are on the crystal's structure and ground state.", "A partly filled 5f shell has several states in r²SCAN, and a calculation can end in one that is up to 0.1 eV per atom above the lowest, with another gap and another ranking of the magnetic orders.", "The ground state's moments on uranium are the spins alone, without the orbital moments that spin–orbit coupling brings. The real moments on uranium, and their order, may be quite different, or they may vanish.", "r²SCAN+rVV10 can choose the wrong magnetic order, or give one to a crystal that really has none."], "caution": "The crystal's structure or ground state is in some doubt; see the notes after the results.", "values": {"band_gap_eV": 1.77, "gap_type": "indirect", "least_direct_gap_eV": 1.81, "band_gap_with_spin_orbit_eV": null}, "structure": {"cell": {"a": 7.853, "b": 4.617, "c": 8.792, "beta": 107.48}, "sites": [["Rb", "1a", 0, 0, 0], ["Rb", "1e", 0.5, 0.5, 0], ["Ca", "1f", 0, 0.5, 0.5], ["U", "1g", 0.5, 0, 0.5], ["Te", "2m", 0.2474, 0, 0.7022], ["Te", "2n", 0.2734, 0.5, 0.297]], "relaxed_in": "r²SCAN+rVV10", "starting_structure": "a calculated one from the Alexandria database"}, "ground_state": {"method": "r²SCAN+rVV10", "program": "dft", "energy_above_hull_meV_per_atom": 0, "band_gap_eV": 0.65, "band_gap_with_spin_orbit_eV": 0.58, "magnetic_order": "antiferromagnetic"}, "notes_on_the_results": {"notes": ["HSE06 with spin–orbit coupling isn't set up here for magnets. The change that the coupling makes in r²SCAN+rVV10 would leave a gap of 1.70 eV, but what it does to this partly filled shell there needn't hold in HSE06.", "The remaining notes are on the crystal's structure and ground state.", "The ground state's band edges weren't searched for again with spin–orbit coupling, so its gap with that may be too wide."]}, "run_times": {"this_property": ["HSE06 single point with band energies, 2 runs (32 atoms, 9 k-points, bands at 1 k-point, spin-polarised): 32 to 34 min each on 32 vCPUs (Intel Xeon).", "PBEsol+U single point (32 atoms, 6 k-points, spin-polarised): 6.2 min on 4 vCPUs (Intel Xeon).", "PBEsol+U single point (32 atoms, 6 k-points, spin-polarised): 10 min on 16 vCPUs (Intel Xeon).", "PBEsol+U search for the lowest filling of the orbitals, with its SCF unconverged (32 atoms, 6 k-points, spin-polarised, light settings): 4.5 min on 4 vCPUs (Intel Xeon).", "Together these used 38 vCPU-hours."]}}